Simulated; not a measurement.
{"formula": "CaLaAuGe", "space_group": "F-43m", "property": "Mössbauer parameters", "of": {"nucleus": "197Au"}, "method": {"name": "r²SCAN", "program": "dft", "known_error": "In our tests on ten salts, and no alloy, its splittings missed the measured ones by 0.4 mm/s on average, and by as much where they were small."}, "notes": ["The parameters are for atoms at rest. They are calculated with harder PAW data than usual. Velocities are for the γ ray of 77.3 keV.", "The line was fitted to shifts from −1.47 to +2.45 mm/s, so one outside that range may be further off.", "The values leave out spin–orbit coupling."], "caution": "The crystal's structure or ground state is in some doubt; see the notes after the results.", "values": {"sites": {"Au": {"isomer_shift_mm_per_s": null, "quadrupole_splitting_mm_per_s": 0}}}, "structure": {"cell": {"a": 7.409}, "sites": [["Ca", "4a", 0, 0, 0], ["La", "4b", 0.5, 0.5, 0.5], ["Au", "4c", 0.25, 0.25, 0.25], ["Ge", "4d", 0.75, 0.75, 0.75]], "relaxed_in": "r²SCAN", "starting_structure": "a calculated one from the Alexandria database"}, "ground_state": {"method": "r²SCAN", "program": "dft", "energy_above_hull_meV_per_atom": 54, "magnetic_order": "none"}, "notes_on_the_results": {"notes": ["At Au the isomer shift comes out as +7.27 mm/s.", "By Löwdin's projections, Au's d orbitals hold 9.67 electrons. These counts move charge from anions to cations, so they compare only between sites with like neighbours, and to about 0.03 electron.", "The isomer shift is against a source in Pt, from the density at the nucleus by a straight line that is fitted to the measured shifts of 12 sites. It misses those by nearly a fifth of their range, so the shift isn't given as a value.", "The remaining notes are on the crystal's structure and ground state.", "The ground state's bands, in r²SCAN, touch or overlap only slightly, and that functional can close a real gap."]}, "run_times": {"this_property": ["r²SCAN single point with electric field gradients, 2 runs (4 atoms, 800 eV cutoff): 46 s (16×16×16 k-mesh) and 98 s (21×21×21 k-mesh) on 4 vCPUs (AMD EPYC).", "r²SCAN single point (4 atoms, 13×13×13 k-mesh): 16 s on 4 vCPUs (AMD EPYC).", "Together these used 11 vCPU-minutes."]}}